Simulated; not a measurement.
{"formula": "Ca2Ge7O16", "space_group": "P-4b2", "property": "point defect", "of": {"defect": "Ge on Ca's site"}, "method": {"name": "r²SCAN supercell at one k-point, searched from several starting structures in PBEsol, corrected for its size, and set against HSE06's band edges, with the energies of the states that are stable or nearly so from a larger supercell of 200 atoms", "program": "VASP 6.6.1, with our DFT code for the band edges and the permittivity, and pydefect 0.10.1 for the correction", "known_error": "This sort of defect wasn't checked systematically, but donors' levels deeper than 0.1 eV were 0.4 eV from measured ones on average, and anion vacancies' 0.6 eV; formation energies were 0.5 eV off for Schottky and Frenkel pairs, nearly all in halides, and a like calculation of neutral oxygen vacancies was 0.8 eV off; those tests had no larger supercell."}, "notes": ["Charges from +2 to 0 were calculated, in a supercell of 100 atoms whose images lie 9.3 Å apart. There, at one mean-value k-point, away from Γ, VASP relaxed 13 defect structures with PBEsol, and then, with r²SCAN, the best at each charge that the defect held. A relaxation stops, often at its first step in the second functional, once it is predicted to gain under 4 meV more in the first or 8 meV in the second, and that gain is counted. One that runs out of steps may have up to 50 meV left. The size correction (after Kumagai and Oba) uses a static permittivity of 9.4 to 9.6 by axis.", "The remaining notes are on the crystal's structure and ground state.", "The gap in r²SCAN is typically 20 to 30% too narrow, by our tests."], "caution": "Some of these results are doubtful; see the notes after them.", "values": {"host_band_gap_eV": 5.05, "stable_charges": [2, 1, 0], "further_charges_may_be_stable": true, "transition_levels": [{"charges": "+2/+1", "above_valence_band_eV": 2.14, "below_conduction_band_eV": 2.91}, {"charges": "+1/0", "above_valence_band_eV": 2.17, "below_conduction_band_eV": 2.89}], "formation_energy_with_fermi_level_at_valence_band_top_eV": {"+2": -2.74, "+1": -0.6, "0": 1.57}, "formation_energy_with_fermi_level_in_mid_gap_eV": 1.57, "growth_for_these_energies": {"favours_the_defect": "most", "chemical_potentials_from_elements_at_0_K_eV": {"Ge": 0.0, "Ca": -4.64}, "in_equilibrium_with": ["elemental Ge", "solid GeO₂ from the Materials Project", "solid CaGe₂O₅ from the Materials Project"]}, "opposite_growth": {"chemical_potentials_from_elements_at_0_K_eV": {"Ge": -3.25, "Ca": -6.27}, "in_equilibrium_with": ["O₂ gas at 1000 K and 1 bar", "solid GeO₂ from the Materials Project", "solid CaGe₂O₅ from the Materials Project"], "adds_to_formation_energy_eV": 1.63}, "unpaired_electrons": {"+2": 0, "+1": 1, "0": 0}, "capture_of_a_carrier": {"charge_before": 1, "captures": "electron", "zero_phonon_line_eV": 2.89, "relaxation_energy_eV": 1.23, "mean_phonon_energy_meV": 59, "huang_rhys_factor": null, "classical_barrier_to_nonradiative_capture_eV": 0.56, "emission_peak_if_radiative_eV": 1.66, "emission_width_at_300_K_eV": 0.7}}, "structure": {"cell": {"a": 11.372, "c": 4.651}, "sites": [["Ca", "4g", 0.1648, 0.6648, 0], ["Ge", "2d", 0, 0.5, 0.5], ["Ge", "4g", 0.3664, 0.8664, 0], ["Ge", "8i", 0.0666, 0.1875, 0.4904], ["O", "8i", 0.001, 0.3833, 0.2519], ["O", "8i", 0.0279, 0.2806, 0.7759], ["O", "8i", 0.0678, 0.8598, 0.3387], ["O", "8i", 0.1698, 0.2343, 0.2311]], "relaxed_in": "r²SCAN", "starting_structure": "a measured one from the Crystallography Open Database"}, "ground_state": {"method": "r²SCAN", "program": "our DFT code", "energy_above_hull_meV_per_atom": 2, "magnetic_order": "none"}, "notes_on_the_results": {"notes": ["Aligned by the mean electrostatic potential, HSE06's valence-band top lies 0.85 eV below r²SCAN's, and its conduction-band bottom 0.35 eV above r²SCAN's, whose gap is 3.86 eV with the supercell's settings. Unless it is said below, a deep level stays put while those edges move, so its depth changes by that edge's shift.", "With r²SCAN, VASP also relaxed the states that are stable or nearly so in a larger supercell, of 200 atoms whose images lie 14.7 Å apart, and corrected them likewise. That changed their energies by +0.07 eV at +2, 0.00 eV at +1 and 0.00 eV at 0. The results include those changes, while the structures, the relaxation that follows a capture and any other state's energy are the first cell's. Counting from the valence-band top, the first cell alone gave (+2/0) at 2.19 eV.", "At a charge of +2, it has 5 O at 1.83 to 2.42 Å, where Ca had 6 O at 2.29 to 2.51 Å (of which 1 O is now 3.13 Å away), and lies 0.7 Å off the site, and one O atom has moved 0.8 Å towards the defect's site. At a charge of +1, with one unpaired electron and 42% of the atoms' spin on one Ge, it has 4 O at 1.94 to 2.16 Å, where Ca had 6 O at 2.29 to 2.51 Å (of which 2 O are now 2.57 to 2.82 Å away), and lies 0.5 Å off the site. At a charge of 0, it has 6 O at 2.11 to 2.43 Å, where Ca had 6 O at 2.29 to 2.51 Å.", "These energies put the crystal 2 meV per atom above its competing phases of other formulas, which is within the functional's error, so it is taken as level with them, which narrows the chemical potentials' range or fixes them.", "At a charge of +1 the defect can capture an electron from the conduction-band bottom, which frees 2.89 eV. The atoms then move, by 5.6 amu^½ Å in mass-weighted distance, and give 1.23 eV to phonons, so the emission peaks at 1.66 eV. Of that relaxation, 0.31 eV is the correction for the cell's size, mostly for the ions' polarisation beyond it. The motion and its forces are only those within the cell. By the forces that set off that motion, the phonons' mean energy is 59 meV, and so the Huang–Rhys factor is 21. That makes the band 0.64 eV wide at half its height in the cold, and 0.70 eV at 300 K. The two states' parabolas cross 0.56 eV up, which is the classical barrier to capture without light. Any error in HSE06's gap passes into these energies. Stiff modes rule the phonons' mean energy, and far softer ones the atoms' motion, so that Huang–Rhys factor can't be trusted. In our tests in GaN, this method's emission peaks were 0.15 to 0.9 eV too low.", "No run was made at a negative charge, since the search stops where PBEsol shows no level of the defect's own for more electrons, so such a state isn't ruled out.", "O₂ is taken as no richer than at 1000 K and 1 bar, and all else is at 0 K. With the Fermi level less than 1.37 eV above the valence-band top its energy is below zero, so it would form until it had pushed the Fermi level back.", "The charge +1 is stable by only 0.01 eV, which is within this method's error, so it may not be stable at all. Only the nearest neighbours are listed, so longer bonds may be left out. HSE06 often makes so wide a gap too narrow, by a few tenths of an eV or, in the widest, by over 2 eV, so levels may lie further from one edge or both than is given, and one just inside the true gap may be missed. The edges' error also passes into the formation energies of charged states, and of those with a shallow or localised carrier."]}, "run_times": {"this_property": ["Our DFT code, r²SCAN single point (50 atoms, 16 k-points): 20 s on 4 vCPUs (AMD EPYC).", "Our DFT code, HSE06 single point with band energies (50 atoms, 8 k-points, bands at 3 k-points): 2.9 min on 16 vCPUs (AMD EPYC).", "Our DFT code, r²SCAN single point with band energies (50 atoms, 32 k-points, bands at 4 k-points): 15 s on 16 vCPUs (AMD EPYC).", "Our DFT code, r²SCAN DFPT Γ-point phonons, permittivity and Born charges with their ground state (50 atoms, 16 k-points, further k-points of its own for the field's response): 3.5 min on 16 vCPUs (AMD EPYC).", "pydefect, finite-size charge corrections, 11 runs: 2 to 4 s each on 4 vCPUs, summing to 28 s.", "Its runs, timed or not, include those on the perfect crystal, and any on an element, but not those behind its hull of competing phases."]}}